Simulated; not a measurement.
{"formula": "K2Cd3F8", "space_group": "C2/m", "property": "effective masses", "method": {"name": "r²SCAN without spin–orbit coupling or phonons, as the bare bands' conductivity masses, averaged over each edge's carriers at 300 K", "program": "The DFT code and BoltzTraP2 26.3.1", "known_error": "We have no test on bands as narrow as its holes', whose masses depend strongly on the functional, and whose real carriers often hop as small polarons, while in our tests the electrons' masses of 12 semiconductors were 8% off HSE06's."}, "notes": ["A carrier's mass is the harmonic mean over directions.", "The distance to the next band is the least at one k-point, among the states within 0.1 eV of the edge.", "Values are capped at 50 mₑ. A heavier mass is only rough, and the interpolation's noise can make it far too light.", "Coordinates of k are in the reciprocal axes of the conventional cell.", "The remaining notes are on the crystal's structure and ground state.", "The gap of a halide in r²SCAN is typically 25 to 35% too narrow, by our tests."], "structure": {"cell": {"a": 12.479, "b": 6.945, "c": 5.831, "beta": 110.7}, "sites": [["K", "4i", 0.2792, 0, 0.8418], ["Cd", "2a", 0, 0, 0], ["Cd", "4h", 0, 0.259, 0.5], ["F", "4i", 0.0954, 0, 0.4132], ["F", "4i", 0.3947, 0, 0.5481], ["F", "8j", 0.1047, 0.2156, 0.8922]], "relaxed_in": "r²SCAN", "starting_structure": "a calculated one from the Alexandria database"}, "values": {"electron_mass_mₑ": 0.61, "electron_masses_by_direction_mₑ": {"along b": 0.56, "along c": 0.57, "normal to the bc plane": 0.74}, "electron_density_of_states_mass_mₑ": 0.61, "effective_density_of_conduction_states_at_300_K_per_cm3": 1.2e+19, "conduction_bottom_at": "Γ", "distance_to_the_next_conduction_band_eV": 3.3, "hole_mass_mₑ": 7.3, "hole_masses_by_direction_mₑ": {"along c": 3.5, "along b": 8.5, "normal to the bc plane": "over 50"}, "hole_density_of_states_mass_mₑ": 7.8, "effective_density_of_valence_states_at_300_K_per_cm3": 5.4e+20, "valence_top_at": "zone-boundary point k = (0, 0, 0.5)", "distance_to_the_next_valence_band_eV": 0.09}, "ground_state": {"method": "r²SCAN", "program": "dft", "energy_above_hull_meV_per_atom": 41, "magnetic_order": "none"}, "notes_on_the_results": {"notes": ["Holes, whose edge lies at the zone-boundary point k = (0, 0, 0.5): 3.53 mₑ along c, 8.49 along b and 99 normal to the bc plane, with a harmonic mean of 7.30. Their density-of-states mass, with all bands and valleys, is 7.77 mₑ. At the edge's own wavevector, the next band lies 0.18 eV lower. Among the states within 0.1 eV of the edge, that vertical distance falls to about 0.09 eV."]}, "run_times": {"this_property": ["r²SCAN single point with band energies, 5 runs (13 atoms, 48 k-points): from 9 s (bands at 155 k-points) to 20 s (bands at 320 k-points) on 16 vCPUs (Intel Xeon), summing to 72 s.", "BoltzTraP2, band interpolation and Boltzmann transport (13 atoms, 6 bands, 470 irreducible k-points): 7 s on 4 vCPUs (AMD EPYC).", "Together these used 20 vCPU-minutes."]}}